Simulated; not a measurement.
{"material": "CuAu(101) on Si-ended La₂SiO₅(010) (X1 oxyorthosilicate structure)", "family": "metal films on oxides and halides", "design": {"metal": "CuAu(101)", "substrate": "La2SiO5(010):Si"}, "interface": "CuAu(101) on Si-ended La₂SiO₅(010) (X1 oxyorthosilicate structure)", "metal_structure": "L1₀", "model": "A clean film on a clean face, at 0 K. It is strained to a common cell with at least six of its atoms to a layer, and never to a smaller one or a multiple of that, even where the two lattices match, so it usually meets the face at many different sites. The work of adhesion is the work to part them, or twice the metal's surface energy if that is less. The contact angle follows from it by the Young–Dupré equation.", "method": "r²SCAN+rVV10 with PAW at 450 eV, in the DFT code. The learned potential PET-MAD searched for the face's reconstruction and the film's placing, and DFT relaxed the lowest that it found, with the ceramic's lower half held and the film's outer layers rigid. There is no dipole correction. Each material's crystal and surface energy, and an insulator's band edges, were calculated once beforehand, and aren't among this design's timed runs.", "check_against_measurements": {"summary": "The work of adhesion was compared with published wetting, mostly read at second hand (Harding 1970, Ogino 1973, Li 1992, Gladkikh 2015, and others). Nearly all is of liquid drops, whose works were divided by 0.78, the median ratio of the liquids' measured tensions to the calculated surface energies. On 46 pairs, changes were 0.73 J/m² off, against 0.84 for predicting none, but changes of substrate alone were no better than predicting none, and Fe, Co and Ni on silica came out about 1 J/m² too low. So the least change is supported only for a change of metal. A single contact angle, fitted to all pairs, does better, at 0.60. Pairs that reacted in the laboratory were left out, though some are allowed here, such as Ti on MgO. The angle was not scored, and the height and the barrier are unchecked. Three pairs that were found later, on Y₂O₃ and BaTiO₃, were missed by 0.4 to 0.6 J/m², and leave those figures nearly as they are. Only 16 of the listed crystals were compared, so the rest are unchecked, as are films of Sb, Bi and compounds.", "properties": {"work of adhesion": {"bar": "missed, with an error in a change of 0.73 J/m² where at most 0.45 was allowed, and 73% of signs right where 80% were needed", "least_change_taken_as_resolved": "0.8 J/m²"}}, "failed": {"a work of adhesion's change between two substrates": "an error in a change of 0.68 J/m², against a bar of 0.45 and 0.60 for predicting no change"}}, "warnings": ["This face's ending names its highest atoms, or an ionic crystal's highest cation, which needn't make up its whole outer plane.", "The film is perfectly ordered, and none of its elements is let gather at a face. Its contact angle is only formal."], "work_of_adhesion_J_per_m2": 0.88, "work_to_part_J_per_m2": 0.88, "work_to_part_before_sides_relax_J_per_m2": 1.1, "work_to_part_by_PET_MAD_J_per_m2": 0.47, "given_back_as_sides_relax_J_per_m2": {"film": 0.05, "ceramic": 0.17}, "contact_angle_degrees": 112, "metal_surface_energy_J_per_m2": 1.41, "ceramic_surface_energy_mean_of_both_faces_J_per_m2": 1.41, "first_layer_above_highest_ceramic_atom_angstrom": 2.06, "first_layer_to_nearest_ceramic_atom": {"Au–La": {"least_angstrom": 3.37, "mean_angstrom": 4.03, "film_atoms": 5, "film_atoms_near_the_least": 2, "near_means_within_angstrom": 0.35}, "Au–O": {"least_angstrom": 3.14, "mean_angstrom": 3.35, "film_atoms": 5, "film_atoms_near_the_least": 5, "near_means_within_angstrom": 0.35}, "Au–Si": {"least_angstrom": 3.3, "mean_angstrom": 4.09, "film_atoms": 5, "film_atoms_near_the_least": 1, "near_means_within_angstrom": 0.35}, "Cu–La": {"least_angstrom": 3.4, "mean_angstrom": 3.98, "film_atoms": 5, "film_atoms_near_the_least": 1, "near_means_within_angstrom": 0.35}, "Cu–O": {"least_angstrom": 1.96, "mean_angstrom": 2.87, "film_atoms": 5, "film_atoms_near_the_least": 2, "near_means_within_angstrom": 0.35}, "Cu–Si": {"least_angstrom": 3.21, "mean_angstrom": 3.9, "film_atoms": 5, "film_atoms_near_the_least": 2, "near_means_within_angstrom": 0.35}}, "in_the_top_angstrom_of_a_cell_of_the_bare_face": "4 O and 1 Si", "area_angstrom2": 61.9, "film_principal_strains": [0.0042, -0.0446], "angle_as_laid_between_film_shortest_in_plane_bond_and_face_shortest_repeat_degrees": 20.1, "k_mesh": [4, 3, 1], "electron_barrier_with_HSE06_edges_eV": 2.61, "ceramic_HSE06_gap_on_its_mesh_eV": 6.28, "barrier_range_over_the_middle_atoms_eV": 0.62, "barrier_definition": "The bulk's HSE06 conduction edge, lined up on the electrostatic potential at the slab's middle atoms, less the slab's r²SCAN+rVV10 Fermi level. The range is the span of those atoms' line-ups. That span is between single sites of a thin, relaxed slab, and isn't the mean's error. In 173 test designs the innermost atoms alone moved the mean by at most about 0.25 eV.", "bulk_HSE06_and_r2SCAN_edges_seconds_on_16_CPUs": 377, "crystals": ["La₂SiO₅ is indexed in P21/c, with a = 9.288 Å, b = 7.463 Å, c = 7.031 Å, β = 108.5°, as DFT relaxed it. It started from the Materials Project's entry mp-5152, which PET-MAD relaxed first.", "CuAu is indexed in P4/mmm, with a = 2.845 Å, c = 3.533 Å, as DFT relaxed it. It started from the Crystallography Open Database's entry 9004223, which PET-MAD relaxed first."], "structure_relaxed_by_PET_MAD": {"cell_angstrom": [[7.031, 0.0, 0.0], [-2.953, 8.806, 0.0], [0.0, 0.0, 34.16]], "elements": ["La", "O", "O", "La", "O", "O", "La", "O", "O", "La", "Si", "O", "O", "O", "O", "Si", "La", "O", "O", "La", "O", "O", "La", "O", "O", "La", "Si", "O", "O", "O", "O", "Si", "La", "O", "O", "La", "O", "O", "La", "O", "O", "La", "Si", "O", "O", "O", "O", "Si", "La", "O", "O", "La", "O", "O", "La", "O", "O", "La", "Si", "O", "O", "O", "O", "Si", "Cu", "Cu", "Cu", "Cu", "Cu", "Au", "Au", "Au", "Au", "Au", "Cu", "Cu", "Cu", "Cu", "Cu", "Au", "Au", "Au", "Au", "Au", "Cu", "Cu", "Cu", "Cu", "Cu", "Au", "Au", "Au", "Au", "Au", "Cu", "Cu", "Cu", "Cu", "Cu", "Au", "Au", "Au", "Au", "Au"], "positions_angstrom": [[0.23, 4.058, 5.5], [2.552, 3.244, 5.532], [-1.67, 5.214, 5.526], [2.354, 1.111, 5.811], [1.194, 8.275, 6.487], [0.144, 1.628, 5.527], [5.957, 1.136, 7.429], [1.504, 5.578, 7.096], [-0.82, 3.433, 7.473], [3.935, 4.529, 7.015], [1.456, 7.134, 7.601], [3.751, 1.999, 7.805], [1.385, 1.006, 8.055], [2.86, 7.541, 8.376], [0.318, 7.122, 8.813], [2.566, 1.809, 8.922], [0.106, 4.657, 9.191], [4.874, 5.478, 9.228], [2.184, 3.332, 9.354], [-1.948, 7.829, 9.542], [6.316, 0.836, 10.131], [2.873, 0.88, 10.206], [1.556, 7.848, 10.911], [-1.085, 3.371, 11.02], [1.389, 5.478, 11.103], [3.622, 4.504, 10.999], [6.129, 1.794, 11.424], [3.756, 7.014, 11.508], [-0.803, 7.628, 11.762], [4.873, 1.211, 12.289], [0.327, 1.808, 12.521], [-2.058, 7.032, 12.609], [0.47, 4.318, 12.982], [2.734, 3.401, 12.967], [5.168, 5.482, 13.062], [2.541, 1.028, 13.07], [1.148, 7.905, 13.845], [-2.312, 8.006, 13.86], [6.037, 1.096, 14.695], [1.798, 5.438, 14.777], [-0.755, 3.485, 14.865], [4.003, 4.218, 14.866], [1.498, 7.007, 15.128], [3.813, 1.749, 15.281], [1.339, 1.316, 15.363], [2.72, 7.694, 15.956], [0.292, 6.895, 16.239], [2.559, 1.748, 16.324], [0.332, 4.549, 16.904], [4.879, 5.322, 16.803], [2.538, 3.241, 16.947], [-1.94, 7.571, 16.26], [-0.936, 1.263, 17.263], [2.582, 0.575, 17.494], [1.903, 8.036, 18.424], [-0.934, 3.564, 18.624], [1.98, 5.704, 18.308], [3.787, 4.513, 18.758], [-0.69, 1.968, 18.707], [4.622, 7.953, 18.535], [-0.114, 8.532, 19.829], [5.332, 1.231, 19.73], [0.907, 1.713, 19.161], [1.646, 0.274, 18.925], [7.082, 8.39, 21.804], [2.29, 10.159, 21.72], [-0.286, 13.684, 21.936], [4.519, 11.938, 21.976], [4.879, 6.605, 21.928], [2.492, 7.454, 21.84], [4.673, 9.275, 22.03], [2.116, 12.83, 21.801], [6.916, 11.111, 21.885], [4.338, 14.542, 21.856], [8.337, 6.719, 24.149], [3.506, 8.444, 24.202], [0.939, 11.998, 24.158], [5.764, 10.257, 24.192], [3.155, 13.749, 24.145], [1.126, 9.352, 24.058], [3.315, 11.095, 24.152], [0.758, 14.639, 24.226], [5.558, 12.891, 24.227], [5.949, 7.601, 24.171], [6.919, 8.623, 26.444], [2.11, 10.384, 26.444], [-0.478, 13.907, 26.444], [4.332, 12.145, 26.444], [4.697, 6.862, 26.444], [2.292, 7.742, 26.444], [4.514, 9.504, 26.444], [1.927, 13.026, 26.444], [6.736, 11.265, 26.444], [7.102, 5.981, 26.444], [7.937, 7.237, 28.66], [3.128, 8.998, 28.66], [0.54, 12.521, 28.66], [5.35, 10.76, 28.66], [2.762, 14.282, 28.66], [0.723, 9.879, 28.66], [2.945, 11.64, 28.66], [3.31, 6.357, 28.66], [5.167, 13.401, 28.66], [5.532, 8.118, 28.66]]}, "structure_relaxed_by_DFT": {"cell_angstrom": [[7.031, 0.0, 0.0], [-2.953, 8.806, 0.0], [0.0, 0.0, 34.16]], "elements": ["La", "O", "O", "La", "O", "O", "La", "O", "O", "La", "Si", "O", "O", "O", "O", "Si", "La", "O", "O", "La", "O", "O", "La", "O", "O", "La", "Si", "O", "O", "O", "O", "Si", "La", "O", "O", "La", "O", "O", "La", "O", "O", "La", "Si", "O", "O", "O", "O", "Si", "La", "O", "O", "La", "O", "O", "La", "O", "O", "La", "Si", "O", "O", "O", "O", "Si", "Cu", "Cu", "Cu", "Cu", "Cu", "Au", "Au", "Au", "Au", "Au", "Cu", "Cu", "Cu", "Cu", "Cu", "Au", "Au", "Au", "Au", "Au", "Cu", "Cu", "Cu", "Cu", "Cu", "Au", "Au", "Au", "Au", "Au", "Cu", "Cu", "Cu", "Cu", "Cu", "Au", "Au", "Au", "Au", "Au"], "positions_angstrom": [[0.23, 4.058, 5.5], [2.552, 3.244, 5.532], [-1.67, 5.214, 5.526], [2.354, 1.111, 5.811], [1.194, 8.275, 6.487], [0.144, 1.628, 5.527], [5.957, 1.136, 7.429], [1.504, 5.578, 7.096], [-0.82, 3.433, 7.473], [3.935, 4.529, 7.015], [1.456, 7.134, 7.601], [3.751, 1.999, 7.805], [1.385, 1.006, 8.055], [2.86, 7.541, 8.376], [0.318, 7.122, 8.813], [2.566, 1.809, 8.922], [0.106, 4.657, 9.191], [4.874, 5.478, 9.228], [2.184, 3.332, 9.354], [-1.948, 7.829, 9.542], [6.316, 0.836, 10.131], [2.873, 0.88, 10.206], [1.556, 7.848, 10.911], [-1.085, 3.371, 11.02], [1.389, 5.478, 11.103], [3.622, 4.504, 10.999], [6.129, 1.794, 11.424], [3.756, 7.014, 11.508], [-0.803, 7.628, 11.762], [4.873, 1.211, 12.289], [0.327, 1.808, 12.521], [-2.058, 7.032, 12.609], [0.465, 4.312, 12.968], [2.737, 3.405, 12.952], [5.167, 5.48, 13.068], [2.54, 1.023, 13.071], [1.168, 7.899, 13.805], [-2.296, 8.011, 13.864], [6.036, 1.092, 14.677], [1.797, 5.426, 14.763], [-0.751, 3.494, 14.868], [3.999, 4.212, 14.863], [1.498, 7.004, 15.096], [3.812, 1.745, 15.278], [1.338, 1.312, 15.347], [2.718, 7.692, 15.931], [0.287, 6.9, 16.203], [2.554, 1.741, 16.316], [0.339, 4.557, 16.88], [4.898, 5.328, 16.783], [2.526, 3.232, 16.947], [-1.94, 7.581, 16.253], [-0.916, 1.237, 17.236], [2.569, 0.562, 17.484], [1.894, 8.043, 18.399], [-0.913, 3.551, 18.592], [2.005, 5.719, 18.274], [3.81, 4.539, 18.736], [-0.683, 1.955, 18.674], [4.614, 7.928, 18.543], [-0.108, 8.506, 19.8], [5.315, 1.238, 19.685], [0.9, 1.688, 19.162], [1.638, 0.253, 18.919], [7.066, 8.378, 21.749], [2.29, 10.169, 21.648], [-0.291, 13.696, 21.916], [4.514, 11.941, 21.916], [4.868, 6.612, 21.886], [2.482, 7.474, 21.868], [4.669, 9.276, 22.04], [2.102, 12.827, 21.829], [6.91, 11.105, 21.917], [4.332, 14.538, 21.85], [8.368, 6.674, 24.144], [3.541, 8.396, 24.209], [0.975, 11.958, 24.174], [5.8, 10.216, 24.197], [3.188, 13.71, 24.136], [1.159, 9.316, 24.006], [3.35, 11.056, 24.108], [0.79, 14.602, 24.201], [5.585, 12.854, 24.19], [5.978, 7.569, 24.13], [6.903, 8.642, 26.403], [2.094, 10.404, 26.403], [-0.494, 13.926, 26.403], [4.316, 12.165, 26.403], [4.681, 6.881, 26.403], [2.276, 7.762, 26.404], [4.498, 9.523, 26.404], [1.911, 13.045, 26.404], [6.72, 11.284, 26.404], [7.086, 6.001, 26.404], [7.921, 7.256, 28.619], [3.112, 9.018, 28.619], [0.524, 12.54, 28.619], [5.334, 10.779, 28.619], [2.746, 14.301, 28.619], [0.707, 9.898, 28.62], [2.929, 11.66, 28.62], [3.294, 6.376, 28.62], [5.151, 13.421, 28.62], [5.516, 8.137, 28.62]]}, "run_times": ["search of a film's placings with PET-MAD (104 atoms): 144 s on 16 vCPUs (AMD EPYC).", "r²SCAN+rVV10 relaxation of a slab, 5 runs (40 to 104 atoms): 67 to 444 s each on 16 vCPUs (AMD EPYC, Intel Xeon).", "r²SCAN+rVV10 levels of a slab (104 atoms): 117 s on 16 vCPUs (AMD EPYC)."]}